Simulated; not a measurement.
{"formula": "Hf2IrZn", "space_group": "P4/mmm", "property": "orbital make-up of the electronic states", "method": {"name": "r²SCAN, with Löwdin's projections of the states", "program": "our DFT code", "known_error": "In our tests on 61 crystals, our DFT code and VASP agreed within 0.05 eV on a centre and 1 point on a share nine times in ten, but another choice of orbitals often changes a share by 10 to 60% of itself, and typically moves a centre by 0.1 eV, or by 0.3 for an early metal's d and 0.7 for a metal's p."}, "notes": ["Our DFT code projects the states on free atoms' orbitals, made orthogonal by Löwdin's method, and our own script averages over energy, so counts and shares are approximate.", "A shell's centre is the mean energy of the middle 80% of its filled states, over all its element's atoms, and its marks are the means around their 10% and 90% points. Its count includes its share of the bonds, so a formally empty shell has one too.", "In our tests against measurement (in arXiv:1505.05245 and arXiv:2007.11150), r²SCAN put the d states of Zn and Cd 1.6 to 3.2 eV too high.", "Energies are from the Fermi level, and states are counted down to −12 eV, or −17 for Hf 5d and Zn 3d. A shell may have gaps between its marks, so its centre is a mean and needn't be a level. Weight in a distant band can pull a mark far out, and the centre too.", "Densities of states are of both spins, and are converged to about 5%, except beside narrow peaks and in dips. Those at the Fermi level are averaged over about 0.1 eV, so beside a steep edge they take in its tail.", "The rest of the states lies in shells that aren't named, such as most elements' outer s, or in no orbital, as between the atoms. Most metals' empty p shells aren't projected on, so their neighbours' counts and shares take in part of that weight.", "These states are calculated without spin–orbit coupling, which would split Hf 5d and Ir 5d."], "values": {"filled_shells": {"Hf 5d": {"electrons_per_atom": 3.2, "centre_eV": -2.91, "lower_mark_eV": -5.8, "upper_mark_eV": -0.6}, "Ir 5d": {"electrons_per_atom": 8.0, "centre_eV": -3.59, "lower_mark_eV": -5.0, "upper_mark_eV": -1.5}, "Zn 3d": {"electrons_per_atom": 9.9, "centre_eV": -7.68, "lower_mark_eV": -7.8, "upper_mark_eV": -7.5}}, "states_at_the_fermi_level_per_eV_per_atom": 0.49, "mean_states_per_eV_per_atom_in_ranges_from_the_fermi_level": {"−1.5 to 0 eV": 0.54, "−0.3 to 0 eV": 0.49, "0 to 0.3 eV": 0.49, "0 to 1.5 eV": 0.84}, "shares_at_the_fermi_level_percent": {"Hf 5d": 57, "Ir 5d": 28, "Zn 3d": 1, "the rest": 15}, "states_at_the_fermi_level_per_eV_per_atom_of_its_element": {"Hf 5d": 0.56, "Ir 5d": 0.54, "Zn 3d": 0.01}}, "structure": {"cell": {"a": 3.307, "c": 6.416}, "sites": [["Hf", "2g", 0, 0, 0.2454], ["Ir", "1c", 0.5, 0.5, 0], ["Zn", "1d", 0.5, 0.5, 0.5]], "relaxed_in": "r²SCAN", "starting_structure": "a calculated one from the Alexandria database"}, "ground_state": {"method": "r²SCAN", "program": "our DFT code", "energy_above_hull_meV_per_atom": 87, "magnetic_order": "none"}, "notes_on_the_results": {"notes": ["Within 1.5 eV of the Fermi level the density of states, per eV and atom and averaged over about 0.1 eV, is highest (1.20) at +1.00 eV. Within 1.5 eV of the Fermi level it is lowest (0.45) at −1.00 eV.", "The remaining notes are on the crystal's structure and ground state.", "The crystal lies 87 meV per atom above another structure of this formula, one built by analogy with a form of Zr₂IrZn, in space group P2_1/m."]}, "run_times": {"this_property": ["Our DFT code, r²SCAN single point with density of states (4 atoms, 726 k-points, 4,000-point k-mesh for the density of states): 21 s on 4 vCPUs (AMD EPYC)."]}}